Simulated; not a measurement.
{"formula": "Ag5Zn2F12", "space_group": "C2/m", "property": "effective masses", "method": {"name": "r²SCAN without spin–orbit coupling or phonons, as the bare bands' conductivity masses, averaged over each edge's carriers at 300 K", "program": "The DFT code and BoltzTraP2 26.3.1"}, "notes": ["A carrier's mass is the harmonic mean over directions.", "The distance to the next band is the least at one k-point, among the states within 0.1 eV of the edge.", "The moments are held in their order, which a real crystal may have lost at 300 K. Another order, even of nearly the same energy, can halve or double a heavy mass.", "Values are capped at 50 mₑ. A heavier mass is only rough, and the interpolation's noise can make it far too light.", "The remaining notes are on the crystal's structure and ground state.", "r²SCAN can choose the wrong magnetic order, or give one to a crystal that really has none."], "caution": "Some of these results are doubtful; see the notes after them.", "structure": {"cell": {"a": 12.409, "b": 6.036, "c": 7.321, "beta": 104.73}, "sites": [["Ag", "2a", 0, 0, 0], ["Ag", "4i", 0.2925, 0, 0.6526], ["Ag", "4i", 0.3297, 0, 0.1276], ["Zn", "4h", 0, 0.2434, 0.5], ["F", "4i", 0.0391, 0, 0.3457], ["F", "4i", 0.4757, 0, 0.6664], ["F", "8j", 0.1331, 0.2405, 0.0442], ["F", "8j", 0.1634, 0.2683, 0.6477]], "relaxed_in": "r²SCAN", "starting_structure": "a calculated one from the Alexandria database"}, "values": {"electron_mass_mₑ": 3.2, "electron_masses_by_direction_mₑ": {"along b": 1.2, "at 3° from a": 9.7, "at 3° from the normal to the ab plane": "over 50"}, "electron_density_of_states_mass_mₑ": 5.8, "effective_density_of_conduction_states_at_300_K_per_cm3": 3.5e+20, "distance_to_the_next_conduction_band_of_its_spin_eV": 0.0, "hole_mass_mₑ": 41, "hole_masses_by_direction_mₑ": {"at 24° from [101]": "over 50", "across that direction": 29}, "hole_density_of_states_mass_mₑ": 21, "effective_density_of_valence_states_at_300_K_per_cm3": 2.4e+21, "distance_to_the_next_valence_band_of_its_spin_eV": 0.0}, "ground_state": {"method": "r²SCAN", "program": "dft", "energy_above_hull_meV_per_atom": 32, "magnetic_order": "antiferromagnetic", "kind_of_order_is_decided_in_this_method": false}, "notes_on_the_results": {"notes": ["Electrons: 1.21 mₑ along b, 9.68 at 3° from a and 83 at 3° from the normal to the ab plane, with a harmonic mean of 3.19. Their density-of-states mass, with all bands and valleys, is 5.81 mₑ. At the edge's own wavevector, the next band of its spin lies 0.10 eV higher. Among the states within 0.1 eV of the edge, that vertical distance falls to zero.", "Holes: 200 mₑ at 24° from [101] and 29.3 across that direction, with a harmonic mean of 41.0. Their density-of-states mass, with all bands and valleys, is 20.8 mₑ. At the edge's own wavevector, the next band of its spin lies 0.05 eV lower. Among the states within 0.1 eV of the edge, that vertical distance falls to zero.", "The gap of these bands, 0.37 eV, is well under HSE06's, 1.50, so their edges may be other states than the real ones, or have other shapes.", "The magnetic cell is twice as large as the crystal's primitive cell. That folds the bands, so the next band can be the same one, brought from another wavevector.", "The remaining notes are on the crystal's structure and ground state.", "The magnetic order is undecided, since the lowest states are too close to rank with confidence.", "Without a U, the gap in r²SCAN of a compound with moments on an open d shell can be several times too narrow."], "on_the_method": {"known_error": "We have no test on magnets or on bands as narrow as its electrons' and holes', whose masses depend strongly on the functional, and whose real carriers often hop as small polarons."}}, "run_times": {"this_property": ["r²SCAN single point with band energies, 9 runs (38 atoms, 72 k-points, spin-polarised): from 24 s (bands at 1 k-point) to 2.5 min (bands at 160 k-points) on 16 vCPUs, summing to 14 min.", "BoltzTraP2, band interpolation and Boltzmann transport (38 atoms, 26 bands, 439 irreducible k-points): 7 s on 4 vCPUs (Intel Xeon).", "Together these used 3.9 vCPU-hours."]}}